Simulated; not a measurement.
{"formula": "Ca2Sn", "space_group": "Pnma", "property": "point defect", "of": {"defect": "Fe on Ca's site", "site": ["Ca", "4c", 0.1574, 0.25, 0.5715]}, "method": {"name": "r²SCAN supercell at one k-point, searched from several starting structures in PBEsol, corrected for its size, and set against HSE06's band edges", "program": "VASP 6.6.1, with our DFT code for the band edges and the permittivity, and pydefect 0.10.1 for the correction", "known_error": "Twenty-nine levels of Ti to Cu, nearly all in tetrahedral semiconductors, were 0.2 eV from measured ones on average, but both in gaps of over 3.5 eV were 0.8 too high; formation energies were 0.5 eV off for Schottky and Frenkel pairs, nearly all in halides, and a like calculation of neutral oxygen vacancies was 0.8 eV off."}, "notes": ["Where Fe has a partly filled d or f shell, its levels are less sure, since r²SCAN misplaces such a shell.", "An electron that might trap itself beside it wasn't sought. Only the nearest neighbours are listed, so longer bonds may be left out."], "caution": "Some of these results are doubtful; see the notes after them.", "structure": {"cell": {"a": 7.926, "b": 5.067, "c": 9.532}, "sites": [["Ca", "4c", 0.0216, 0.25, 0.1839], ["Ca", "4c", 0.1574, 0.25, 0.5715], ["Sn", "4c", 0.2508, 0.25, 0.8921]], "relaxed_in": "r²SCAN", "starting_structure": "a calculated one from the Materials Project"}, "values": {"host_band_gap_eV": 0.39, "stable_charges": [0, -1], "transition_levels": [{"charges": "0/-1", "above_valence_band_eV": 0.21, "below_conduction_band_eV": 0.18}], "formation_energy_with_fermi_level_at_valence_band_top_eV": {"+1": 1.75, "0": 1.69, "-1": 1.9}, "formation_energy_with_fermi_level_in_mid_gap_eV": 1.69, "growth_for_these_energies": {"favours_the_defect": "most", "chemical_potentials_from_elements_at_0_K_eV": {"Fe": 0.0, "Ca": -0.8}, "in_equilibrium_with": ["elemental Fe", "solid CaSn from the Materials Project"]}, "unpaired_electrons": {"0": 4, "-1": 3}, "capture_of_a_carrier": {"charge_before": -1, "captures": "hole", "zero_phonon_line_eV": 0.21, "relaxation_energy_eV": 0.07, "mean_phonon_energy_meV": null, "huang_rhys_factor": null, "classical_barrier_to_nonradiative_capture_eV": null, "emission_peak_if_radiative_eV": null, "emission_width_at_300_K_eV": null}}, "ground_state": {"method": "r²SCAN", "program": "our DFT code", "energy_above_hull_meV_per_atom": 0, "magnetic_order": "none"}, "notes_on_the_results": {"notes": ["Charges from +2 to −2 were calculated, in a supercell of 48 atoms whose images lie 12.4 Å apart. There, at one mean-value k-point, away from Γ, VASP relaxed 28 defect structures with PBEsol, and then, with r²SCAN, the best at each charge that the defect held. A relaxation stops, often at its first step in the second functional, once it is predicted to gain under 4 meV more in the first or 8 meV in the second, and that gain is counted. One that runs out of steps may have up to 50 meV left. The size correction (after Kumagai and Oba) uses a static permittivity of 22 to 26 by axis, from our DFT code's perturbation theory with r²SCAN. That functional gives this crystal a direct gap of only 0.31 eV, so the permittivity is a rough one, from a coarse k-mesh that avoids the points of high symmetry. Of two sites it is on the one that is lowest at a charge of 0, by 0.57 eV in PBEsol. Its other charges were started only there, and on another site its levels may differ.", "Aligned by the mean electrostatic potential, HSE06's valence-band top lies 0.03 eV below r²SCAN's, and its conduction-band bottom 0.04 eV above r²SCAN's, whose gap is 0.32 eV with the supercell's settings. These values leave out spin–orbit coupling, which hardly changes the ground state's gap. Unless it is said below, a deep level stays put while those edges move, so its depth changes by that edge's shift.", "No positive state was found to be stable in the gap (though the crossing (+1/0) lies only 0.06 eV inside the valence band).", "At a charge of 0, with four unpaired electrons and 94% of the atoms' spin on one Fe, it has 4 Sn at 2.86 to 3.02 Å and 7 Ca at 3.46 to 3.83 Å, where Ca had 4 Sn at 3.14 to 3.24 Å and 7 Ca at 3.72 to 3.81 Å, and lies 0.3 Å off the site. At a charge of −1, with three unpaired electrons and 97% of the atoms' spin on one Fe, it has 3 Sn at 2.85 to 2.88 Å and 6 Ca at 3.23 to 3.77 Å, where Ca had 4 Sn at 3.14 to 3.24 Å and 7 Ca at 3.72 to 3.81 Å (of which 2 Ca are now 3.96 to 4.04 Å away and 1 Sn is now 3.57 Å away), and lies 0.6 Å off the site.", "At a charge of −1 the defect can capture a hole from the valence-band top, which frees 0.21 eV. The atoms then move, by 4.0 amu^½ Å in mass-weighted distance, and give 0.07 eV to phonons, so the emission peaks at 0.14 eV. Of that relaxation, 0.05 eV is the correction for the cell's size, mostly for the ions' polarisation beyond it. The motion and its forces are only those within the cell. They relax too little within the cell for the phonons' energy to be told from noise, but by a classical estimate the band is 0.15 eV wide at half its height at 300 K. As it came, that energy is 28 meV, for a Huang–Rhys factor of 2.6, which is only for information. The two states' parabolas cross 0.07 eV up, which is the classical barrier to capture without light. Any error in HSE06's gap passes into these energies. This isn't the light of a transition within Fe's own d or f shells, which wasn't calculated. With so little relaxation the barrier can't be told from noise either. By these energies so much of what the capture frees goes to phonons that it would hardly give light, so its peak and width are only for information. In our tests in GaN, this method's emission peaks were 0.15 to 0.9 eV too low.", "With the Fermi level at the valence-band top, the formation energy is 4.02 eV at a charge of +2. By these runs that charge is never stable, and in a larger cell the defect may not keep it.", "The remaining notes are on the crystal's structure and ground state.", "In r²SCAN, a gap as narrow as this crystal's is often half the real one, or less."]}, "run_times": {"this_property": ["Our DFT code, r²SCAN single point (12 atoms, 45 k-points): 11 s on 4 vCPUs (AMD EPYC).", "Our DFT code, HSE06 single point with band energies (12 atoms, 54 k-points, bands at 3 k-points): 4.5 min on 16 vCPUs (AMD EPYC).", "Our DFT code, r²SCAN single point with band energies (12 atoms, 54 k-points, bands at 4 k-points): 12 s on 4 vCPUs (AMD EPYC).", "Our DFT code, r²SCAN DFPT permittivity and Born charges with their ground state (12 atoms, 45 k-points): 3.5 min on 16 vCPUs (AMD EPYC).", "Our DFT code, r²SCAN DFPT Γ-point phonons with their ground state (12 atoms, 45 k-points): 17 min on 16 vCPUs (AMD EPYC).", "pydefect, finite-size charge corrections, 28 runs: 2 to 3 s each on 4 vCPUs (AMD EPYC), summing to 64 s.", "Its runs, timed or not, include those on the perfect crystal, and any on an element, but not those behind its hull of competing phases."]}}